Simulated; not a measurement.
{"formula": "Ba2B6O9(OH)4", "space_group": "P2_1", "property": "relaxed structure and ground state", "method": {"name": "r²SCAN+rVV10", "program": "dft", "in_general": "The crystal is relaxed with density functional theory in a plane-wave PAW code, using r²SCAN+rVV10, with spin. That is r²SCAN, a meta-GGA functional, with the nonlocal rVV10 term for dispersion forces. DFT starts from a learned potential's guess (PET-MAD or PET-OMat) where that lies near the starting structure, and from the starting structure too where the guess goes far. A few collinear magnetic orders are tried wherever a moment survives, and the relaxation keeps the starting symmetry unless such an order lowers it. All this is at 0 K, for perfectly ordered crystals, without zero-point energy, spin–orbit coupling or a Hubbard U."}, "values": {"volume_Å3_per_atom": 9.75, "density_g_per_cm3": 3.76, "formation_energy_eV_per_atom": -2.479, "cohesive_energy_eV_per_atom": 6.02, "band_gap_eV": 6.07, "least_direct_gap_eV": 6.07, "magnetic_order": "none"}, "structure": {"cell": {"a": 6.787, "b": 8.69, "c": 8.405, "beta": 100.58}, "sites": [["Ba", "2a", 0.1947, 0, 0.2825], ["Ba", "2a", 0.2465, 0.1381, 0.7632], ["H", "2a", 0.1878, 0.7996, 0.6057], ["H", "2a", 0.3219, 0.5483, 0.7363], ["H", "2a", 0.3766, 0.8359, 0.0076], ["H", "2a", 0.4443, 0.268, 0.2077], ["B", "2a", 0.0712, 0.3527, 0.0563], ["B", "2a", 0.0935, 0.3623, 0.367], ["B", "2a", 0.1414, 0.633, 0.054], ["B", "2a", 0.3532, 0.5705, 0.4076], ["B", "2a", 0.3685, 0.4613, 0.9627], ["B", "2a", 0.4593, 0.2939, 0.4525], ["O", "2a", 0.008, 0.5146, 0.0335], ["O", "2a", 0.0339, 0.2927, 0.2068], ["O", "2a", 0.0635, 0.7734, 0.0821], ["O", "2a", 0.0843, 0.8703, 0.5553], ["O", "2a", 0.1589, 0.527, 0.3613], ["O", "2a", 0.2513, 0.2698, 0.4655], ["O", "2a", 0.2663, 0.4643, 0.7908], ["O", "2a", 0.2814, 0.3348, 0.0392], ["O", "2a", 0.3377, 0.6124, 0.0423], ["O", "2a", 0.4066, 0.7244, 0.406], ["O", "2a", 0.4147, 0.9437, 0.0191], ["O", "2a", 0.4838, 0.7207, 0.6912], ["O", "2a", 0.4972, 0.963, 0.5498]], "relaxed_in": "r²SCAN+rVV10", "starting_structure": "a measured one from the Crystallography Open Database", "before_relaxation": {"space_group": "P2_1", "cell": {"a": 6.828, "b": 8.706, "c": 8.441, "beta": 100.61}, "sites": [["Ba", "2a", 0.1963, 0, 0.2814], ["Ba", "2a", 0.2455, 0.1389, 0.7632], ["H", "2a", 0.159, 0.8218, 0.624], ["H", "2a", 0.297, 0.5288, 0.727], ["H", "2a", 0.3889, 0.854, 0.0228], ["H", "2a", 0.462, 0.2608, 0.221], ["B", "2a", 0.0717, 0.3537, 0.0576], ["B", "2a", 0.0959, 0.362, 0.3684], ["B", "2a", 0.1409, 0.6327, 0.0528], ["B", "2a", 0.3545, 0.5709, 0.4089], ["B", "2a", 0.3665, 0.4606, 0.962], ["B", "2a", 0.4591, 0.2935, 0.4518], ["O", "2a", 0.0081, 0.5165, 0.034], ["O", "2a", 0.0356, 0.294, 0.2084], ["O", "2a", 0.0648, 0.7745, 0.0808], ["O", "2a", 0.0788, 0.8725, 0.5539], ["O", "2a", 0.1614, 0.5272, 0.3617], ["O", "2a", 0.2514, 0.2695, 0.4657], ["O", "2a", 0.2666, 0.463, 0.7915], ["O", "2a", 0.2794, 0.3351, 0.0388], ["O", "2a", 0.3353, 0.6125, 0.0419], ["O", "2a", 0.4078, 0.7248, 0.4072], ["O", "2a", 0.4179, 0.9449, 0.0167], ["O", "2a", 0.4869, 0.7213, 0.6898], ["O", "2a", 0.4963, 0.963, 0.5476]]}}, "measured": ["Measured at an unlisted temperature: a = 6.828 Å, b = 8.706 Å, c = 8.441 Å and β = 100.61° (Wang et al., Inorganic Chemistry, 2012; COD 4328246). The relaxed volume is 1.2% smaller. In the measured cell, the relaxed fractional coordinates put every atom but H within 0.04 Å of its measured place, and every H within 0.34 Å. A measured place of H is often rough, above all where it was found with X-rays, which hardly see H and put it too near the atom that it is bonded to."], "notes_on_the_results": {"notes": ["Relaxed Ba₂B₆O₉(OH)₄: space group P2_1, 50 atoms in the primitive cell, 9.75 Å³ per atom, 3.76 g/cm³", "Neighbours: Ba1 has 10 O at 2.64 to 3.09 Å [1 more O at 3.67 Å]. Ba2 has 11 O at 2.76 to 3.09 Å [1 more O at 3.59 Å]. H1 has 1 O at 0.97 Å, and faces 1 O at 2.12 Å (O–H···O 157°). H2 and H3 have 1 O at 0.97 Å, and face 1 O at 1.94 to 1.99 Å (O–H···O 163 to 165°). H4 has 1 O at 0.99 Å, and faces 1 O at 1.73 Å (O–H···O 170°). B1, B2, B5 and B6 have 4 O at 1.43 to 1.51 Å. B3 and B4 have 3 O at 1.36 to 1.39 Å. O1, O3, O6, O10 and O13 have 2 B at 1.36 to 1.51 Å (118 to 122° apart) and 2 Ba at 2.64 to 3.09 Å. O2, O5, O8 and O9 have 2 B at 1.36 to 1.51 Å (111 to 127° apart) and 1 Ba at 2.79 to 3.00 Å. O4, O7 and O11 have 1 H at 0.97 Å, 1 B at 1.46 to 1.48 Å and 2 Ba at 2.78 to 3.09 Å. O12 has 1 H at 0.99 Å, 1 B at 1.48 Å and 1 Ba at 2.88 Å. The shortest Ba–B distance is 3.28 Å.", "DFT ends in this structure both from the starting structure and from a learned potential's guess.", "Formation energy: −2.479 eV per atom, from bcc Ba (space group Im-3m), H₂ molecules, α-rhombohedral B (space group R-3m) and O₂ molecules.", "Magnetism: no moments survive from a start with parallel spins.", "Band gap (r²SCAN+rVV10): 6.07 eV, direct, at Γ."]}, "run_times": {"this_calculation": ["The learned potential PET-MAD, first guess at the structure, which DFT may not use (50 atoms): 26 s on 4 vCPUs (AMD EPYC).", "r²SCAN+rVV10 single point, 3 runs (50 atoms): from 18 s to 37 s (both of those: 24 k-points, spin-polarised) on 16 vCPUs, summing to 84 s.", "r²SCAN+rVV10 relaxation, 2 runs (50 atoms): 30 s (12 k-points, 7 steps) and 40 s (24 k-points, 8 steps) on 16 vCPUs (Intel Xeon).", "r²SCAN+rVV10 single point with band energies, 2 runs (50 atoms, 24 k-points): 29 s (bands at 70 k-points) and 33 s (bands at 5 k-points) on 16 vCPUs.", "Together these used 59 vCPU-minutes."]}}